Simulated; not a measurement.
{"formula": "Ca2Ag15In2", "space_group": "R-3m", "property": "Bader charges", "method": {"name": "r²SCAN, with Bader's analysis of the density", "program": "our DFT code", "known_error": "In our tests on over 100 crystals, our DFT code's and VASP's mean charges of an element differed by 0.01 e in the median, and by about 0.3 e at most, in perchlorates, where our DFT code's match a calculation with all the electrons."}, "notes": ["Sites are numbered by element in the order of the structure's list, and are given only where an element's atoms differ by 0.05 e or more.", "A Bader charge is not an oxidation state: in a salt it's usually smaller, and in an alloy it also counts how the atoms share the space.", "Our own script averages the atoms' charges, and gives any maximum of the density on a bond between two like atoms of a non-metal or metalloid to those atoms.", "Electrons between the atoms, as in an electride, count as an atom's unless the density has a maximum there."], "structure": {"cell": {"a": 9.656, "c": 14.138}, "sites": [["Ca", "6c", 0, 0, 0.3486], ["Ag", "9d", 0.5, 0, 0.5], ["Ag", "18f", 0.3098, 0, 0], ["Ag", "18h", 0.1641, 0.8359, 0.4874], ["In", "6c", 0, 0, 0.1032]], "relaxed_in": "r²SCAN", "starting_structure": "a calculated one from the Alexandria database"}, "values": {"mean_charges_e": {"Ca": 1.47, "Ag": -0.22, "In": 0.2}, "charges_of_unlike_sites_e": {"Ag1": -0.19, "Ag2": -0.21, "Ag3": -0.25}, "mean_basin_volumes_Å3": {"Ca": 15.5, "Ag": 20.3, "In": 22.2}}, "ground_state": {"method": "r²SCAN", "program": "our DFT code", "energy_above_hull_meV_per_atom": 34, "magnetic_order": "none"}, "run_times": {"this_property": ["Our DFT code, r²SCAN single point with Bader charges (19 atoms, 256 k-points): 12 s on 16 vCPUs (AMD EPYC)."]}}